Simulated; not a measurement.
{"formula": "MgAl2SiN4", "space_group": "I-42m", "property": "point defect", "of": {"defect": "Ti on Al's site"}, "method": {"name": "DD-RSH-CAM supercell at one k-point, with the atoms held where r²SCAN left them after a search in PBEsol, and corrected for its size", "program": "Our DFT code for the hybrid's energies, with VASP 6.6.1 for the search and the defect's orbitals, our DFT code for the band gap and the permittivities, and pydefect 0.10.1 for the correction", "known_error": "Only four levels of V to Ni in semiconductors were checked, which were 0.5 eV from measured ones on average and up to 1.2. Those checks against measurement, and any on this hybrid's levels in the notes, took its energies from VASP, and weren't repeated with our DFT code's, which are used here."}, "notes": ["Charges from +1 to −3 were calculated, in a supercell of 80 atoms whose images lie 9.5 Å apart. There, at one mean-value k-point, away from Γ, VASP relaxed 19 defect structures with PBEsol, and then, with r²SCAN, the best at each charge that the defect held. A relaxation stops, often at its first step in the second functional, once it is predicted to gain under 4 meV more in the first or 8 meV in the second, and that gain is counted. One that runs out of steps may have up to 50 meV left. The size correction (after Kumagai and Oba) uses a static permittivity of 7.8 to 8.6 by axis.", "Where Ti has a partly filled d or f shell, its levels are less sure, since its structures and spins come from semilocal functionals, and a hybrid too can misplace such a shell.", "Only the nearest neighbours are listed, so longer bonds may be left out.", "The remaining notes are on the crystal's structure and ground state.", "The gap in r²SCAN is typically 20 to 30% too narrow, by our tests."], "caution": "Some of these results are doubtful; see the notes after them.", "values": {"host_band_gap_eV": 5.5, "stable_charges": [1, 0], "further_charges_may_be_stable": true, "transition_levels": [{"charges": "+1/0", "above_valence_band_eV": 3.8, "below_conduction_band_eV": 1.7}]}, "structure": {"cell": {"a": 4.466, "c": 8.417}, "sites": [["Mg", "2a", 0, 0, 0], ["Al", "4d", 0, 0.5, 0.25], ["Si", "2b", 0, 0, 0.5], ["N", "8i", 0.2211, 0.2211, 0.3737]], "relaxed_in": "r²SCAN", "starting_structure": "a calculated one from the Alexandria database"}, "ground_state": {"method": "r²SCAN", "program": "our DFT code", "energy_above_hull_meV_per_atom": 43, "magnetic_order": "none"}, "notes_on_the_results": {"notes": ["VASP then ran DD-RSH-CAM on five of the defect's structures and on the perfect cell, with the atoms held. Those are the states that were stable in r²SCAN or might become so, with any other spin that lay lowest in PBEsol but that neither of the two could hold, and the hybrid hasn't tested any other charge. The valence-band top is the perfect cell's highest level, moved by r²SCAN's step from its k-point to the true top, and the gap of 5.5 eV is DD-RSH-CAM's by our DFT code. DD-RSH-CAM's share of exact exchange falls from 100% at short range to 24% at long range, which is the inverse of the crystal's electronic permittivity, and is half way between at 0.3 Å. Our DFT code then ran each of VASP's DD-RSH-CAM supercells again, with its own PAW files, starting from VASP's spins, and sought no other spin. The hybrid's energies and forces, the potentials for its size corrections and the perfect cell's levels are all our DFT code's. VASP's runs give only the shapes and heights of the defect's orbitals, which decide whether a state counts, and the atoms' shares of the spin.", "As the Fermi level rises through the gap, the defect's charge goes from +1 to 0. (+1/0) lies 3.80 eV above the valence-band top and 1.70 eV below the conduction-band bottom. No negative state was found to be stable in the gap (but no starting structure put a second electron into the first one's distortion).", "Counting from the valence-band top, the study from r²SCAN's energies, in HSE06's gap of 4.5 eV, has (+1/0) at 2.97 eV. That puts (+1/0) 1.51 eV below HSE06's conduction-band bottom. That study's energy at a charge of 0 isn't plain r²SCAN's, whose self-interaction tends to spread a carrier. The trapped electron's energy is taken from its orbital, as calculated in the same structure without that carrier. Not all of that study's levels are settled. That study's figures are by VASP.", "At a charge of +1, it has 4 N at 1.92 Å, where Al had 4 N at 1.90 Å. At a charge of 0, with one unpaired electron and 95% of the atoms' spin on one Ti, it has 4 N at 2.01 Å, where Al had 4 N at 1.90 Å.", "At a charge of −1, DD-RSH-CAM leaves a force of 1.0 eV/Å, net of any in the perfect cell, on an atom of a localised state that misses being stable by 0.25 eV, so that state might gain up to some tenths of an eV by relaxing. With self-interaction taken out, the study in r²SCAN traps an electron 1.51 eV from the conduction-band bottom, at a charge of 0. Methods can differ by half an eV or more on such a carrier, even on one structure."]}, "run_times": {"this_property": ["Our DFT code, r²SCAN DFPT permittivity and Born charges with their ground state (8 atoms, 5×5×5 k-mesh, further k-points of its own for the field's response): 9 s on 4 vCPUs (AMD EPYC).", "Our DFT code, RPA@r²SCAN dielectric matrix at one q-point with its ground state (8 atoms, 9 k-points, 753 empty bands, 150 eV screening cutoff): 12 s on 4 vCPUs (Intel Xeon).", "Our DFT code, DD-RSH-CAM single point (8 atoms, 75 k-points): 9 s on 16 vCPUs (Intel Xeon).", "Our DFT code, DD-RSH-CAM's screened stand-in single point with band energies (8 atoms, 75 k-points, bands at 4 k-points): 24 s on 16 vCPUs (AMD EPYC).", "Our DFT code, r²SCAN single point (8 atoms, 5×5×5 k-mesh): 6 s on 4 vCPUs (AMD EPYC).", "Our DFT code, HSE06 single point with band energies (8 atoms, 75 k-points, bands at 4 k-points): 20 s on 16 vCPUs (AMD EPYC).", "Our DFT code, r²SCAN single point with band energies (8 atoms, 245 k-points, bands at 4 k-points): 7 s on 4 vCPUs (AMD EPYC).", "Our DFT code, r²SCAN DFPT Γ-point phonons, permittivity and Born charges with their ground state (8 atoms, 5×5×5 k-mesh, further k-points of its own for the field's response): 16 s on 4 vCPUs (Intel Xeon 6975P-C).", "pydefect, finite-size charge corrections, 36 runs: 2 to 3 s each on 4 vCPUs (AMD EPYC), summing to 87 s.", "Our DFT code, DD-RSH-CAM single point of a supercell, 6 runs (80 atoms, 1 k-point): from 1.9 min to 21 min (spin-polarised) on 4 vCPUs (Intel Xeon), summing to 59 min.", "Its runs, timed or not, include those on the perfect crystal, and the semilocal search for the defect's structures."]}}